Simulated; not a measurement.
{"subject": "Diffusion of one Au adatom on TiN(111), with a full layer of NH in the places of the next N", "series": ["Adatoms on TiN(111), with a full layer of NH in the places of the next N, in which the adatom changes"], "substrate": "The cell has Ti₄₈H₁₂N₄₈O₁₂ and one adatom, in 10.35 × 10.35 Å at 120°, and is 25.9 Å high. The slab was cut from the bulk crystal, with 7 atomic layers, of which 4 are Ti. The lowest 3 are held at the bulk's places. A held layer of O covers its back. Its lattice constants are r²SCAN+rVV10's. The full, ordered layer is an idealised ending. The clean slab was relaxed in each semilocal method, also from one random shake, which found nothing lower by over 0.02 eV.", "method": {"r²SCAN+rVV10": "Plane-wave PAW in the DFT code, with a cutoff of 570 eV (the middle of a smooth one), 3 × 3 k-points centred on Γ, Gaussian smearing of 0.15 eV extrapolated to zero, and a dipole correction. Sites and saddles were run without spin, unless a test of each found a lower magnetic state. Each site and saddle is converged to 0.03 eV/Å on DFT's own forces, and each saddle's DFT curvature along its path is negative or nearly zero, unless a doubt says otherwise. Forces had an SCF tolerance of 1e-6 eV an atom, which is looser than the default. Each energy had the default, and the program's search for lower electronic states.", "rev-vdW-DF2": "Converged in the same way in the same cell, with a cutoff of 510 eV. Its points began at r²SCAN+rVV10's, and it had no search of its own for other sites or paths.", "RPBE": "Converged in the same way in the same cell, with a cutoff of 510 eV. Its points began at r²SCAN+rVV10's, and it had no search of its own for other sites or paths.", "search": "The learned potential PET-MAD-S v1.6.0, corrected to this case's 19 r²SCAN+rVV10 points, proposed the structures. From 6 unlike places it found 2 sites and traced 2 paths between sites. Exchange with the surface's atoms isn't covered. Every energy here is DFT's, but which sites a saddle joins, and the stability of each point in other directions, rest on that corrected potential. Two uncorrected potentials also relaxed starts on and between the surface's caps, and gave no new low site.", "left_out": "The energies have no zero-point or thermal part, and no spin–orbit coupling. The cell is neutral, and the surface has no defects but those named."}, "known_errors": ["Against 87 measured barriers on flat faces, mostly of metals, r²SCAN+rVV10's median error is 26% (0.08 eV), more often too high than too low, which misses our mark of 20%. Between cases that share an adatom or a substrate and differ by over 0.1 eV, it has the right order in 169 of 186 pairs, with a mean error of 47% of the mean difference. The measurements have errors too, and those of different laboratories sometimes differ severalfold. Only 9 of them aren't on metals (Ge(001), Si(001), TiO2(110), graphene), and there the median error is 31% (0.09 eV), or 26% in PBEsol.", "Against 26 measured adsorption energies of metal atoms, nearly all on metals, r²SCAN+rVV10's median error is 26% (0.53 eV; always guessing the measured median gives 15%), and it binds too strongly in 21. That misses our mark of 10%.", "A harder search from other starts, begun on another potential, was made for 19 random cases of this sort (4 slower ones, on the less symmetric faces above all, had not ended, and may do worse). It changed 1 of 18 barriers by over 0.03 eV (+0.12 eV), and 3 more had a value in only one of the searches. Rearranged structures are only met by chance, and it met one over 0.1 eV below the usual search's lowest in 4 of those cases. In one its lowest site was 0.1 eV (3%) lower.", "Thicker or wider slabs of this sort weren't tried with an adatom."], "meanings": "An adsorption energy is from the clean slab and the free atom, and is negative where the atom binds. A barrier for hopping is the highest saddle on the lowest route that was found from the adatom's lowest site to a copy of it, less that site's energy. A structure counts as rearranged, and not as a site, if an atom of the slab has left its place, or if the adatom lies over 2 Å below where it would touch the slab from above (by covalent radii). Hydrogen isn't counted in that height, and at a site the hydrogens may have turned, and one may have left its atom, by up to 4.2 Å.", "doubts": ["Some of these results are doubtful; see the notes after them."], "energies_eV": {"barrier for hopping, in the easiest direction": {"r²SCAN+rVV10": 0.02, "rev-vdW-DF2": 0.022, "RPBE": 0.012}, "adsorption energy at the search's lowest site, which is only metastable": {"r²SCAN+rVV10": -1.711, "rev-vdW-DF2": -1.626, "RPBE": -1.132}, "adsorption energy in a structure with a surface bond to H opened": {"r²SCAN+rVV10": -2.547, "rev-vdW-DF2": -2.179, "RPBE": -1.56}}, "agreement_between_methods": ["The barrier for hopping spans 0.010 eV among these 3 methods, or 56% of their mean size.", "The adsorption energy spans 0.579 eV among these 3 methods, or 39% of their mean size.", "The adsorption energy in a structure with a surface bond to H opened spans 0.987 eV among these 3 methods, or 47% of their mean size.", "They agree on the sign of each energy that more than one of them gives."], "rates_per_second": {"about": "At 25, 100, 250 and 400 °C, for crossing one copy of that saddle from the site that its barrier counts from, by transition-state theory with no tunnelling or recrossing. Every method takes r²SCAN+rVV10's prefactors, which treat the adatom alone, on a held slab, as a quantum harmonic oscillator. The prefactors haven't been checked against measurements, and an error of 0.1 eV in a barrier changes a rate 49-fold at 25 °C and 5.6-fold at 400 °C.", "hopping, in the easiest direction": {"prefactor": "5.7e11, 5.7e11, 5.7e11, 5.7e11 (from vibrations of 0.7, 0.8 and 2.0 THz at the site, and 1.0 and 2.1 THz across the saddle)", "note": "The barrier is under 3 kT from 25 °C in r²SCAN+rVV10, rev-vdW-DF2 and RPBE. The motion is then no longer by separate hops, and the rate is only a scale.", "r²SCAN+rVV10": "2.6e11, 3.1e11, 3.7e11, 4.1e11", "rev-vdW-DF2": "2.4e11, 2.9e11, 3.5e11, 3.9e11", "RPBE": "3.6e11, 4.0e11, 4.4e11, 4.7e11", "fastest_over_slowest": "1.5, 1.4, 1.2, 1.2"}}, "routes_in_r²SCAN+rVV10": {"barrier for hopping, in the easiest direction": "Routes of this height span the whole plane. On the corrected potential one of them has 2 moves, of 1.6 and 1.6 Å, and advances by (0.0, -3.0) Å."}, "sites_and_saddles_in_r²SCAN+rVV10": {"lowest site": {"nearest_neighbours_A": "1 H at 2.13, 2 H at 2.27, 1 N at 3.14, 2 N at 3.25, 2 H at 3.67, 1 H at 3.89", "height_over_the_clean_slab's_outermost_atom_A": 1.68, "most_displaced_atom_of_the_slab": "H, by 0.29 Å", "adatom's_Bader_charge_e": -0.55, "adatom's_Hirshfeld_moment_muB": 0.0, "change_in_the_work_function_eV": 1.92, "atoms_around_the_adatom_A": "Au 0.00 0.00 0.00; H -1.29 0.00 -1.69; H 0.85 1.25 -1.70; H 0.85 -1.26 -1.70; N -1.56 0.00 -2.72; N 1.00 1.48 -2.71; N 1.00 -1.48 -2.71; H -1.52 2.88 -1.70; H -1.52 -2.88 -1.70; H 3.50 0.00 -1.69; Ti -0.71 1.49 -3.79; Ti -0.71 -1.49 -3.79"}, "saddle of the hop": {"energy_over_the_lowest_site_eV": 0.02, "nearest_neighbours_A": "1 H at 2.07, 1 H at 2.13, 1 H at 2.90, 1 H at 2.97, 1 N at 3.10, 1 N at 3.15, 1 N at 3.73, 1 N at 3.76, 1 Ti at 3.92", "height_over_the_clean_slab's_outermost_atom_A": 1.71, "most_displaced_atom_of_the_slab": "H, by 0.28 Å", "adatom's_Bader_charge_e": -0.56, "adatom's_Hirshfeld_moment_muB": 0.0, "change_in_the_work_function_eV": 1.95, "adatom's_rough_share_of_the_motion_along_the_path": 0.91, "atoms_around_the_adatom_A": "Au 0.00 0.00 0.00; H 1.02 -0.56 -1.71; H -1.09 0.66 -1.72; H -1.21 -1.99 -1.73; H 1.16 2.12 -1.71; N 1.25 -0.68 -2.75; N -1.32 0.80 -2.75; N -1.32 -2.17 -2.73; N 1.25 2.28 -2.72; Ti -0.46 -0.68 -3.84; H 1.24 -3.61 -1.71"}, "structure with a surface bond to H opened": {"found": "Apart from the search, by a relaxation that began with the atom inside such a bond. Here one N–H bond has gone from 1.01 to 3.65 Å, with that H 1.57 Å from the adatom. Any other method relaxed this structure.", "nearest_neighbours_A": "1 H at 1.57, 1 N at 2.09", "height_over_the_clean_slab's_outermost_atom_A": 1.01, "most_displaced_atom_of_the_slab": "H, by 2.58 Å, with its neighbours 1 Au at 1.57 Å", "adatom's_Hirshfeld_moment_muB": 0.0, "atoms_around_the_adatom_A": "Au 0.00 0.00 0.00; H 0.05 0.01 1.57; N -0.07 -0.01 -2.09; H 2.47 1.43 -1.01; H 2.47 -1.46 -1.01; H -0.08 2.91 -1.01; H -0.08 -2.94 -1.01; H -2.59 1.46 -1.01; H -2.59 -1.49 -1.01; Ti 0.78 1.45 -3.04; Ti 0.78 -1.48 -3.04; Ti -1.76 -0.01 -3.04; N 2.53 1.48 -2.03; N 2.53 -1.51 -2.03; N -0.07 2.98 -2.03; N -0.07 -3.01 -2.03; N -2.66 1.49 -2.03; N -2.66 -1.51 -2.03"}}, "clean_surface": {"work_function_eV": {"r²SCAN+rVV10": 2.51, "rev-vdW-DF2": 2.86, "RPBE": 2.53}, "top_layer's_d_band_centre_from_the_Fermi_level_eV": {"r²SCAN+rVV10": {"Ti": 1.07}}}, "free_atom": {"moment_muB": {"r²SCAN+rVV10": 1.0, "rev-vdW-DF2": 1.0, "RPBE": 1.0}}, "notes_on_the_results": {"doubts": ["The search's lowest site opens no bond of the surface's caps. A separate start, with the atom inside one of the surface's bonds to H, ended with one N–H bond open, 0.84 eV lower in r²SCAN+rVV10. So any barriers are those of a metastable adatom, and the barrier to that reaction wasn't calculated."]}, "run_times": ["r²SCAN+rVV10 relaxation of a clean slab (120 atoms): 717 s on 16 vCPUs (AMD EPYC).", "search for sites and paths on the learned potential PET-MAD-S v1.6.0 (121 atoms): 77 s on 8 vCPUs (Intel Xeon).", "r²SCAN+rVV10 single points that steer the search in the DFT code, 3 runs (121 atoms): 57 to 269 s each on 16 vCPUs (AMD EPYC).", "search for sites and paths on the learned potential PET-MAD-S v1.6.0, corrected to the DFT points so far, 5 runs (121 atoms): 129 to 293 s each on 8 vCPUs (AMD EPYC).", "r²SCAN+rVV10 points that settle a minimum, and its search for lower states, in the DFT code, 2 runs (121 atoms): 578 to 712 s each on 16 vCPUs (AMD EPYC).", "r²SCAN+rVV10 points that settle a saddle, and its search for lower states, in the DFT code (121 atoms): 647 s on 16 vCPUs (AMD EPYC).", "search for sites between the caps, on the learned potential PET-MAD-S v1.6.0 (121 atoms): 72 s on 16 vCPUs (AMD EPYC).", "search for sites between the caps, on the learned potential PET-OMAD-S v1.0.0 (121 atoms): 48 s on 16 vCPUs (Intel Xeon).", "r²SCAN+rVV10 single point of a clean slab, with the search for lower states, in the DFT code (120 atoms): 526 s on 16 vCPUs (AMD EPYC).", "r²SCAN+rVV10 states of a free atom in the DFT code (1 atoms): 41 s on 8 vCPUs (AMD EPYC).", "r²SCAN+rVV10 points that settle a minimum, and its search for lower states, in the DFT code (121 atoms): 70 s on one H100.", "rev-vdW-DF2 relaxation of a clean slab, 2 runs (120 atoms): 29 to 290 s each on 16 vCPUs (AMD EPYC).", "rev-vdW-DF2 points that settle a minimum, and its search for lower states, in the DFT code (121 atoms): 60 s on one H100.", "RPBE relaxation of a clean slab, 2 runs (120 atoms): 26 to 281 s each on 16 vCPUs (AMD EPYC).", "RPBE points that settle a minimum, and its search for lower states, in the DFT code (121 atoms): 37 s on one H100.", "r²SCAN+rVV10 single points for the adatom's vibrations in the DFT code, 2 runs (121 atoms): 262 to 263 s each on 16 vCPUs (AMD EPYC).", "rev-vdW-DF2 single point of a clean slab, with the search for lower states, in the DFT code (120 atoms): 359 s on 16 vCPUs (AMD EPYC).", "rev-vdW-DF2 states of a free atom in the DFT code (1 atoms): 26 s on 8 vCPUs (AMD EPYC).", "rev-vdW-DF2 points that settle a minimum, and its search for lower states, in the DFT code, 2 runs (121 atoms): 305 to 307 s each on 16 vCPUs (AMD EPYC).", "rev-vdW-DF2 points that settle a saddle, and its search for lower states, in the DFT code (121 atoms): 306 s on 16 vCPUs (AMD EPYC).", "RPBE single point of a clean slab, with the search for lower states, in the DFT code (120 atoms): 257 s on 16 vCPUs (AMD EPYC).", "RPBE states of a free atom in the DFT code (1 atoms): 12 s on 8 vCPUs (AMD EPYC).", "RPBE points that settle a minimum, and its search for lower states, in the DFT code, 2 runs (121 atoms): 293 to 301 s each on 16 vCPUs (AMD EPYC).", "RPBE points that settle a saddle, and its search for lower states, in the DFT code (121 atoms): 407 s on 16 vCPUs (AMD EPYC)."]}